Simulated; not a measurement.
{"material": "amorphous Ge₂₅In₁₆Sb₁₁Se₄₈", "family": "infrared chalcogenide glasses", "design": {"base": "Se", "second": "Ge", "second_percent": 25, "third": "In", "third_percent": 16, "fourth": "Sb", "fourth_percent": 11}, "nominal_atomic_percent": {"Ge": 25.0, "In": 16.0, "Sb": 11.0, "Se": 48.0}, "method": "One cell of this glass, which learned potentials quenched from the melt and DFT then relaxed. One cell's values scatter about the glass's. The melts were cooled under a load, which was chosen to bring six trial glasses near their measured densities. So fast a quench leaves more disorder than a real glass has, and the composition may really crystallise or unmix. The cells were relaxed in r²SCAN+rVV10 at one k-point, without spin, first by VASP and then more tightly by our DFT code, which moved this cell's atoms by up to 0.04 Å. The density, the neighbours, the spectrum and HSE06's levels are our DFT code's, of the cells as it left them. The moduli, the formation energy and any dielectric constant are VASP's, of the cells as VASP had left them. A cell counts as relaxed if no force is over 0.15 eV/Å. A learned potential proposes how the ions follow a strain or a field, and directions in which it slides are pinned. That can leave one cell's modulus a fifth too high. The moduli are Voigt's averages, an upper bound. Neighbours are counted within 0.4 Å of the sum of their covalent radii but not across four-membered rings, and their means are over the atoms. The mean bond length averages each kind of bond's median. The formation energy is from the elements' crystals and molecules, whose runs had their own cutoff and k-meshes, with no correction. The electrons' responses are plain r²SCAN's. The spectrum is our DFT code's, of independent electrons on a 2×2×2 mesh, with the empty bands raised by HSE06's shift. Tauc's line is fitted where α is 100,000 to 400,000 per cm. The index is at 1550 nm, from that spectrum alone. The index leaves out the defects' absorption, below the Tauc gap or under 0.25 eV in r²SCAN. From that cut up to the foot of the range of Tauc's fit, or to 0.2 eV above the cut if that is higher, ε₂ is capped by a curve of Tauc's form, (1 − cut/E)², which is scaled to meet the spectrum there, so that ε₂ falls to zero with no step. That shape is a choice. The cut, and the share of ε₂ that the cap keeps, are the whole glass's. A nearly gapless cell's index can be a fifth from the others'. In plain r²SCAN this cell's gap is 0.28 eV at Γ, but 0.14 eV on the spectrum's mesh, so a gap at Γ overstates its band gap.", "check_against_measurements": {"summary": "Against measurements on chalcogenide films and glasses, this method's mean error, and its root-mean-square error in a change, were: density 3% low and 4% (32 cases, and 1 with no value); Young's modulus 14% low and 20% (32 cases); index 7% high and 11% (18 cases); dielectric constant κ 4% high and 24% (8 cases, and 2 with no value); Tauc gap 22% low and 29% (27 cases). Over amorphous materials of all sorts, they were 1% high and 2% for 50 bond lengths, and 1% high and 13% for 53 coordination numbers. Between like materials the Tauc gap did no better than predicting no change. There were too few cases to judge dielectric constant κ. No formation energy or thermal conductivity was compared. The check didn't have the cap on the spectrum, or our DFT code's relaxation, spectra and levels, so the errors with those are untested.", "properties": {"density": {"bar": "met", "least_change_taken_as_resolved": "10%"}, "Young's modulus": {"bar": "missed, with an error in a change of 20%, against a bar of 13% and 44% for predicting no change", "least_change_taken_as_resolved": "22%"}, "refractive index": {"bar": "missed, with an error in a change of 11%, against a bar of 3.5% and 22% for predicting no change", "least_change_taken_as_resolved": "13%"}, "mean bond length": {"bar": "missed, with an error in a change of 2.7% among films, against a bar of 2% and 22% for predicting no change", "least_change_taken_as_resolved": "4%"}, "mean coordination number": {"bar": "missed, with an error in a change of 13% (15% among films), against a bar of 10% and 69% for predicting no change", "least_change_taken_as_resolved": "17%"}}, "failed": {"Tauc gap, between like materials": "an error in a change of 29%, against a bar of 9% and 24% for predicting no change"}}, "atoms_in_the_cell": {"Ge": 26, "In": 17, "Sb": 11, "Se": 50}, "density_g_per_cm3": 5.246, "youngs_modulus_gpa": null, "mean_coordination": 3.25, "mean_bond_length_angstrom": 2.635, "formation_energy_ev_per_atom": -0.252, "refractive_index": null, "tauc_gap_ev": null, "bulk_modulus_gpa": null, "shear_modulus_gpa": null, "hse06_gap_between_levels_at_gamma_ev": 0.483, "failures": ["It gave no response to a field. As VASP had left it, its gap in r²SCAN is under 0.25 eV on the spectrum's finer mesh, which is too narrow for a finite field, and its response is left out."], "structure_from_the_learned_potential": {"cubic_cell_side_angstrom": 14.175, "positions_angstrom": {"Ge": [[9.456, 13.097, 3.444], [3.145, 10.51, 12.615], [12.456, 8.556, 5.001], [1.385, 9.306, 7.407], [13.603, 6.696, 12.072], [6.971, 12.257, 12.131], [4.756, 13.783, 0.716], [13.687, 3.666, 0.304], [6.571, 8.655, 4.171], [14.089, 7.394, 2.248], [3.045, 3.338, 5.51], [0.634, 3.184, 9.553], [7.134, 10.152, 13.351], [9.697, 3.733, 9.592], [3.003, 3.112, 1.501], [0.618, 11.168, 9.003], [5.578, 4.987, 2.833], [10.854, 10.515, 8.151], [11.319, 5.445, 5.826], [12.567, 2.636, 12.338], [9.87, 5.312, 13.722], [4.486, 7.523, 5.67], [2.603, 14.128, 3.851], [0.292, 5.989, 0.155], [7.225, 13.544, 1.897], [7.142, 6.106, 11.456]], "In": [[6.997, 13.049, 6.08], [10.223, 8.928, 11.331], [12.473, 0.32, 8.809], [4.316, 2.76, 10.851], [6.454, 1.605, 8.125], [13.621, 13.281, 2.508], [13.543, 2.93, 4.034], [13.528, 10.125, 11.111], [10.412, 11.677, 14.05], [9.877, 2.061, 5.888], [7.987, 5.506, 6.797], [6.942, 2.494, 13.668], [8.945, 9.87, 4.265], [10.476, 1.701, 1.365], [2.844, 5.424, 14.047], [6.034, 7.882, 0.998], [2.677, 6.549, 9.981]], "Sb": [[2.236, 12.97, 1.465], [1.308, 14.016, 11.966], [3.427, 12.68, 5.924], [2.386, 13.12, 9.374], [14.158, 9.95, 1.561], [2.02, 10.334, 4.956], [2.809, 10.247, 2.022], [13.955, 7.175, 6.697], [8.5, 12.152, 9.845], [1.553, 7.056, 4.415], [13.493, 10.911, 4.247]], "Se": [[6.24, 13.062, 8.556], [12.422, 3.287, 6.325], [9.755, 6.191, 11.4], [7.507, 6.696, 2.836], [4.629, 12.838, 12.633], [3.493, 8.224, 8.053], [6.868, 7.855, 6.601], [12.016, 13.914, 0.512], [0.392, 0.568, 4.637], [1.724, 2.823, 11.608], [7.871, 1.874, 1.891], [12.025, 8.674, 9.304], [3.487, 10.839, 10.212], [0.926, 1.884, 1.062], [5.915, 8.222, 12.563], [8.359, 13.419, 13.779], [6.217, 10.494, 1.352], [9.377, 12.173, 5.718], [7.235, 4.045, 8.829], [10.424, 8.76, 6.197], [7.183, 1.426, 5.599], [11.091, 11.59, 11.495], [12.825, 0.263, 11.515], [9.241, 9.219, 13.87], [1.497, 8.093, 11.658], [3.917, 6.75, 1.959], [4.32, 1.891, 13.977], [11.066, 0.683, 3.956], [0.6, 1.312, 8.099], [12.475, 8.634, 13.043], [11.967, 3.792, 2.046], [3.958, 2.079, 8.398], [10.325, 5.688, 8.105], [10.669, 11.133, 2.566], [6.657, 1.614, 11.274], [0.85, 11.587, 12.898], [12.909, 12.09, 7.596], [1.498, 4.462, 3.78], [4.037, 1.905, 3.516], [4.966, 4.999, 5.311], [8.056, 9.623, 9.834], [7.292, 5.08, 13.787], [9.172, 4.356, 4.758], [4.324, 5.33, 11.73], [11.827, 7.295, 3.06], [1.566, 4.935, 8.29], [5.403, 11.876, 4.466], [12.616, 3.85, 10.266], [10.197, 2.8, 12.963], [10.018, 1.195, 8.373]]}}, "structure_relaxed_by_dft": {"cubic_cell_side_angstrom": 14.243, "positions_angstrom": {"Ge": [[9.689, 13.218, 3.208], [3.125, 10.536, 12.569], [12.653, 8.691, 5.09], [1.426, 9.357, 7.44], [13.621, 6.717, 12.136], [6.956, 12.26, 12.151], [4.863, 13.845, 0.672], [13.746, 3.661, 0.284], [6.626, 8.7, 4.274], [14.241, 7.417, 2.314], [2.975, 3.228, 5.51], [0.636, 3.174, 9.661], [7.08, 10.141, 13.364], [9.678, 4.087, 9.726], [2.914, 3.099, 1.557], [0.586, 11.151, 9.067], [5.605, 4.981, 2.944], [10.928, 10.613, 8.176], [11.418, 5.499, 5.844], [12.604, 2.635, 12.422], [9.967, 5.367, 13.666], [4.443, 7.424, 5.787], [2.586, 14.111, 3.808], [0.284, 6.03, 0.163], [7.243, 13.651, 1.85], [6.894, 6.266, 11.554]], "In": [[7.142, 13.218, 6.054], [10.254, 8.989, 11.336], [12.536, 0.287, 8.899], [4.304, 2.727, 10.867], [6.639, 1.665, 8.28], [13.63, 13.311, 2.248], [13.535, 2.726, 4.034], [13.556, 10.205, 11.199], [10.372, 11.691, 14.129], [10.053, 2.065, 6.014], [8.094, 5.553, 6.819], [6.854, 2.63, 13.745], [9.015, 9.982, 4.215], [10.443, 1.892, 1.387], [2.854, 5.465, 14.2], [6.044, 7.952, 1.154], [2.679, 6.557, 10.027]], "Sb": [[2.378, 13.049, 1.33], [1.377, 14.03, 11.983], [3.431, 12.592, 5.852], [2.346, 13.134, 9.318], [0.045, 10.005, 1.638], [2.111, 10.193, 4.881], [2.891, 10.335, 1.897], [14.067, 7.221, 6.789], [8.533, 12.123, 9.857], [1.579, 7.029, 4.524], [13.689, 11.019, 4.345]], "Se": [[6.384, 13.153, 8.562], [12.536, 3.352, 6.383], [9.763, 6.196, 11.356], [7.527, 6.697, 2.932], [4.638, 12.882, 12.666], [3.548, 8.207, 8.148], [6.886, 7.844, 6.657], [11.716, 14.102, 0.438], [0.484, 0.452, 4.761], [1.758, 2.875, 11.717], [7.835, 1.952, 1.842], [12.06, 8.761, 9.345], [3.547, 10.911, 10.182], [0.835, 1.839, 1.107], [5.652, 8.282, 12.792], [8.323, 13.419, 13.8], [6.334, 10.564, 1.359], [9.499, 12.322, 5.529], [7.212, 4.22, 8.88], [10.543, 8.953, 6.204], [7.301, 1.541, 5.71], [11.136, 11.65, 11.623], [12.999, 0.268, 11.618], [9.181, 9.176, 13.839], [1.439, 8.085, 11.68], [3.937, 6.742, 2.054], [4.3, 1.889, 14.078], [11.2, 0.868, 3.934], [0.585, 1.311, 8.187], [12.47, 8.645, 13.123], [12.056, 3.906, 2.026], [4.091, 2.041, 8.417], [10.388, 5.899, 8.122], [10.847, 11.12, 2.467], [6.649, 1.643, 11.375], [0.798, 11.674, 12.97], [12.969, 12.127, 7.668], [1.412, 4.38, 3.847], [3.99, 1.87, 3.484], [4.952, 4.925, 5.411], [8.004, 9.615, 9.934], [7.354, 5.199, 13.823], [9.255, 4.354, 4.822], [4.346, 5.302, 11.835], [11.98, 7.388, 3.179], [1.616, 4.875, 8.374], [5.542, 11.881, 4.565], [12.683, 3.838, 10.345], [10.225, 2.843, 12.969], [10.076, 0.981, 8.399]]}}, "structure_as_vasp_had_left_it": {"cubic_cell_side_angstrom": 14.255, "positions_angstrom": {"Ge": [[9.689, 13.23, 3.216], [3.146, 10.551, 12.576], [12.662, 8.7, 5.102], [1.428, 9.356, 7.439], [13.616, 6.717, 12.137], [6.968, 12.278, 12.15], [4.862, 13.861, 0.661], [13.75, 3.664, 0.288], [6.62, 8.712, 4.266], [14.241, 7.426, 2.311], [2.995, 3.218, 5.536], [0.631, 3.169, 9.67], [7.083, 10.163, 13.374], [9.68, 4.09, 9.735], [2.916, 3.112, 1.579], [0.599, 11.162, 9.065], [5.61, 4.983, 2.945], [10.941, 10.613, 8.194], [11.434, 5.5, 5.846], [12.606, 2.628, 12.437], [9.969, 5.381, 13.688], [4.442, 7.433, 5.783], [2.602, 14.111, 3.813], [0.272, 6.034, 0.157], [7.243, 13.667, 1.852], [6.92, 6.284, 11.543]], "In": [[7.155, 13.232, 6.067], [10.271, 8.998, 11.353], [12.539, 0.285, 8.913], [4.304, 2.733, 10.873], [6.67, 1.656, 8.323], [13.633, 13.339, 2.272], [13.551, 2.707, 4.025], [13.589, 10.191, 11.204], [10.381, 11.718, 14.13], [10.059, 2.071, 6.012], [8.09, 5.562, 6.818], [6.867, 2.63, 13.753], [9.024, 9.988, 4.213], [10.448, 1.898, 1.389], [2.853, 5.474, 14.198], [6.061, 7.948, 1.141], [2.684, 6.556, 10.027]], "Sb": [[2.372, 13.062, 1.324], [1.376, 14.046, 12.0], [3.447, 12.595, 5.868], [2.354, 13.158, 9.321], [0.035, 10.023, 1.639], [2.111, 10.205, 4.878], [2.896, 10.338, 1.899], [14.078, 7.213, 6.798], [8.558, 12.125, 9.856], [1.578, 7.03, 4.519], [13.692, 11.037, 4.357]], "Se": [[6.388, 13.151, 8.581], [12.542, 3.342, 6.388], [9.773, 6.206, 11.369], [7.541, 6.697, 2.939], [4.64, 12.899, 12.659], [3.556, 8.218, 8.148], [6.885, 7.871, 6.66], [11.728, 14.123, 0.413], [0.511, 0.437, 4.792], [1.751, 2.881, 11.733], [7.833, 1.962, 1.86], [12.079, 8.752, 9.349], [3.54, 10.914, 10.179], [0.823, 1.846, 1.143], [5.659, 8.301, 12.786], [8.323, 13.45, 13.808], [6.328, 10.58, 1.358], [9.526, 12.335, 5.54], [7.206, 4.24, 8.901], [10.55, 8.954, 6.219], [7.307, 1.555, 5.725], [11.149, 11.657, 11.615], [13.006, 0.257, 11.633], [9.185, 9.195, 13.861], [1.433, 8.086, 11.694], [3.937, 6.75, 2.059], [4.297, 1.899, 14.086], [11.221, 0.862, 3.925], [0.592, 1.306, 8.194], [12.475, 8.65, 13.144], [12.059, 3.927, 2.028], [4.101, 2.033, 8.413], [10.394, 5.899, 8.127], [10.864, 11.148, 2.468], [6.653, 1.628, 11.374], [0.804, 11.682, 12.986], [12.976, 12.133, 7.675], [1.42, 4.38, 3.877], [4.004, 1.863, 3.491], [4.968, 4.932, 5.423], [8.016, 9.614, 9.94], [7.353, 5.217, 13.827], [9.266, 4.366, 4.81], [4.358, 5.314, 11.83], [11.979, 7.404, 3.186], [1.606, 4.867, 8.37], [5.555, 11.865, 4.578], [12.683, 3.827, 10.353], [10.222, 2.852, 12.982], [10.062, 0.974, 8.405]]}}, "electronic_dielectric_constant": null, "notes_on_the_results": {"why_null": "Values of refractive_index and tauc_gap_ev that aren't known to be sound are left out. Values of youngs_modulus_gpa, bulk_modulus_gpa and shear_modulus_gpa that aren't known to be sound are left out."}, "run_times": ["melt and quench on a learned NEP in LAMMPS, and an anneal on PET-MAD-S 1.6, 6 runs (96 to 104 atoms): 774 to 1,255 s each on 4 vCPUs (AMD EPYC, Intel Xeon).", "r²SCAN+rVV10 relaxation in our DFT code, 6 runs (96 to 104 atoms): 67 to 291 s each on 8 vCPUs (AMD EPYC).", "r²SCAN optical spectrum and HSE06 levels in our DFT code, 6 runs (96 to 104 atoms): 93 to 180 s each on 16 vCPUs (AMD EPYC)."]}